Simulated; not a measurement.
{"fragment": "H", "formula": "H", "covered_by": "H*, 9 in the cell, or 8.0 a nm²", "face": "Mo(110)", "about": "Part of a network of reactions for the thermal atomic layer deposition of Mo on itself. The slab was cut from the crystal at rev-vdW-DF2's lattice (a = 3.149 Å), and is 6.7 Å thick, with its lowest 50% of atoms held. In rev-vdW-DF2's tests of this slab with Cl, CO and an adatom, a finer k-mesh than the energies' moved an energy of adsorption by up to 0.03 eV (1.5%), a wider cell (where the site was the same) by 0.02 eV (0.8%), and more held layers by 0.02 eV (0.9%), where the percentages are of those energies' mean size. ", "method": "Plane-wave PAW DFT in our DFT code. rev-vdW-DF2 made the structures and vibrations, from starts that learned potentials proposed, and r²SCAN+rVV10, optB88-vdW and RPBE are single points on those structures. optB88-vdW is close kin to rev-vdW-DF2, so their agreement shows little. RPBE has no dispersion, so it binds large fragments too weakly, to the slab and to each other. A star marks what is adsorbed. Energies are electronic, with no zero-point energy unless they say so. PET-MAD ran with D3 dispersion. The slab is Mo64, with its lowest 32 atoms held, in a cell of 1.12 nm² by 20 Å, with a dipole correction. Its k-mesh is 2×2 shifted for structures and 3×3 for energies, which are extrapolated from a Gaussian smearing of 0.2 eV. Each energy had a search for lower electronic states. rev-vdW-DF2's also tested for a magnet, and the other methods have spin only where it found one. In a bond or a structure the slab's atoms are marked (s) and the layer's (l), and z is from the slab's highest atom under the layer alone. Atoms count as bonded within 1.22 times the sum of their covalent radii plus 0.1 Å, and hollows of different stacking aren't told apart. Wavenumbers are with the slab held still, so by the reduced mass the stretch of a bond to one of its atoms is too low, by up to about half where that atom is much the lighter. The layer is held still too, so the stretch of a heavy atom's bond to one of its light atoms can be several times too low. The layer's copies are spectators, and whatever the equation names is added to them. Every structure has that same count, which stay whole on the slab but are arranged anew, and its energy is taken against the layer alone, as its own search arranged it, which needn't be the lowest way. What is added can squeeze the spectators into the rest of a small cell, which can cost more than on a wide face at this coverage. Only a metal atom that is added, bare or in a complex, may bond to spectators, and not if one of its ligands is their like. Any other bond to one counts as another species, and so as another step. Whether such a layer would form, or last at a process's temperature, isn't tested here.", "the_layer_alone_in_rev-vdW-DF2": {"copies_by_their_bonds": {"H to 3 Mo": 9}}, "known_errors": ["Against 9 binding energies of H, O and small molecules on Ru, Rh and Ir, derived from measurements, the mean absolute error was 0.33 eV (29% of the mean size) in rev-vdW-DF2, 0.49 (43%) in r²SCAN+rVV10, 0.33 (29%) in optB88-vdW and 0.29 (25%) in RPBE. In rev-vdW-DF2, all of them were too strong. RPBE's error is mostly that of NH₃ and two alkanes, which it binds too weakly or not at all. In rev-vdW-DF2, 7 differences between them of over 0.2 eV (0.61 on average) were 25% off, and 100% had the right sign. So rev-vdW-DF2 missed our pass mark (0.2 eV and 25%, with differences under 50% off and 85% right in sign). Trends between faces are barely tested. No measured case had a halogen, a precursor or a large ligand, or was on Mo or a compound.", "That check is of clean faces. Among spectators only two values were checked, water's binding among O on Ru and CO's barrier to burning among O on Rh (with 0.44 of a layer, against the measured 0.5), and the mean absolute error was 0.18 eV (20% of the mean size) in rev-vdW-DF2, 0.33 (37%) in r²SCAN+rVV10, 0.18 (21%) in optB88-vdW and 0.27 (30%) in RPBE. These are too few for a pass.", "A lower arrangement may exist. A fragment that is no step's reactant has seldom had such a start.", "Of 161 random states and tops on covered faces, a search twice as long from another seed found one lower by over 0.1 eV for 29 (18%), by 1.12 eV at most, and only a higher one for 25. It found one for 1 of the 2 that had none.", "In 14 random cases with no spin in the narrower cells, VASP's r²SCAN+rVV10 gave the saddles' heights over their two ends within 0.008 eV of this program's on average (1.0% of their mean size), and 0.04 eV at worst."], "search": "The learned potential PET-MAD relaxed 56 starts, and then 32 changes to the lowest. Another learned potential relaxed the lowest again. DFT relaxed 4 of the proposed structures.", "reaction": "0.5 H2(g) → H*", "its_energy_eV": {"covered": {"rev-vdW-DF2": -0.65, "r²SCAN+rVV10": -0.75, "optB88-vdW": -0.6, "RPBE": -0.51, "range": "0.24 eV, 38% of their mean size (0.15 eV without RPBE)", "signs": "agree"}, "clean": {"rev-vdW-DF2": -0.7, "r²SCAN+rVV10": -0.81, "optB88-vdW": -0.67, "RPBE": -0.58}}, "rise_from_the_clean_face_eV": {"rev-vdW-DF2": 0.06, "r²SCAN+rVV10": 0.06, "optB88-vdW": 0.07, "RPBE": 0.07, "range": "0.01 eV, of values near zero (0.01 eV without RPBE)", "signs": "agree"}, "in_rev-vdW-DF2": {"bonded": "H to 3 Mo", "bonded_on_the_clean_face": "H to 3 Mo", "bonds_to_the_slab_Å": {"H1–Mo(s)": [1.9, 2.02, 2.03]}, "bader_charge_e": -0.43, "work_function_eV": {"the_layer_alone": 4.79, "with_it": 4.8}, "wavenumbers_cm-1": "784 814 1243", "to_the_nearest_spectators_Å": ["H1–H(l) 2.73", "H1–H(l) 2.74", "H1–H(l) 2.76"], "structure_Å": "H1 0.00 0.00 1.07; Mo(s) 1.47 0.89 -0.01; Mo(s) -0.37 -1.67 -0.03; Mo(s) -1.29 0.90 0.00; H(l) -2.73 -0.01 1.06; H(l) -0.92 2.58 1.06; H(l) 0.93 -2.60 1.06"}, "run_times": ["a search for a fragment's layers with the learned potential PET-MAD (90 atoms): 822 s on 16 vCPUs (AMD EPYC).", "anneals by molecular dynamics, and relaxations with a learned potential, and not DFT (73 atoms): 88 s on one shared H100.", "relaxations with a learned potential, and not DFT, 2 runs (73 to 74 atoms): 1 s each on one shared H100.", "rev-vdW-DF2 relaxation of a slab in our DFT code, 8 runs (73 to 74 atoms): 29 to 38 s each on 16 vCPUs (AMD EPYC).", "rev-vdW-DF2 single point on a slab in our DFT code, with a search for lower electronic states, 4 runs (73 to 74 atoms): 16 to 357 s each on 16 vCPUs (AMD EPYC).", "a search for a fragment's poses with the learned potential PET-MAD (65 atoms): 28 s on 16 vCPUs (AMD EPYC).", "a search for a fragment's poses among spectators with the learned potential PET-MAD (74 atoms): 68 s on 16 vCPUs (AMD EPYC).", "r²SCAN+rVV10 single point on a slab in our DFT code, with a search for lower electronic states, 2 runs (73 to 74 atoms): 108 to 131 s each on 16 vCPUs (AMD EPYC).", "optB88-vdW single point on a slab in our DFT code, with a search for lower electronic states, 2 runs (73 to 74 atoms): 33 to 37 s each on 16 vCPUs (AMD EPYC).", "RPBE single point on a slab in our DFT code, with a search for lower electronic states, 2 runs (73 to 74 atoms): 24 to 28 s each on 16 vCPUs (AMD EPYC).", "rev-vdW-DF2 force constants of an adsorbate by finite differences in our DFT code (74 atoms): 98 s on 16 vCPUs (AMD EPYC)."]}